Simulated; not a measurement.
{"formula": "Rh7Zn", "space_group": "Fm-3m", "property": "optical response and colour of a metal", "method": {"name": "r²SCAN", "program": "dft", "known_error": "In our tests on 21 metals, its reflectance near 633 nm missed the measured one by 4 percentage points in the median, but by 19 to 28 in copper, TiN and AuAl₂, and in an earlier test by 38 in VN."}, "notes": ["The spectrum is that of independent particles, without local fields or spin–orbit coupling. The free electrons' damping isn't calculated, but taken as 0.1 eV. The transitions between bands are smeared by 0.1 eV, and their lifetimes, which would smooth peaks and dips, are left out.", "A reflectance is a flat surface's at normal incidence, and the colour is that of its mirror reflection in daylight. They and ε are means over polarisations. The film is free-standing and has that mean ε, and the sunlight is AM1.5G. The sphere is far smaller than the wavelength, and a value for a range is a mean over photon energy. The dip is the lowest clear local minimum from 390 to 750 nm, and its place is only rough.", "The lowest plasmon is taken as the first energy at which ε₁ rises through zero with an ε₂ under 2, or under 5 if that zero is sharp. The strongest peak of energy loss can lie far higher. Over 8 eV ε₁ often grazes zero, so the plasmon can be many eV wide, and another zero could have counted. Its energy hasn't been tested against measurement."], "values": {"unscreened_plasma_energy_of_free_electrons_eV": 7.65, "lowest_plasmon_eV": 21.4, "interband_onset_eV": null, "reflectance_percent": {"450 nm": 73, "550 nm": 80, "633 nm": 83, "650 nm": 83}, "permittivity_at_633_nm": {"ε1": -33, "ε2": 23}, "dip_in_reflectance": {"wavelength_nm": 390, "reflectance_percent": 67}, "interband_ε2": {"0.5 eV": 170, "0.75 eV": 84, "1 eV": 62, "1.25 eV": 52, "1.5 eV": 39, "2 eV": 20, "3 eV": 13, "5 eV": 4.8}, "plasmonic_quality_−ε1/ε2_at_633_nm": 1.5, "colour_CIELAB": {"L*": 92, "a*": 1, "b*": 5, "C*": 5}, "sunlight_absorbed_by_an_opaque_piece_percent": 18, "daylight_through_a_10_nm_film_percent": 16, "absorption_of_a_small_sphere_in_water_um2_per_um3": {"400 to 700 nm": 9.3, "700 to 1350 nm": 1.5}, "mean_interband_ε2_from_800_to_2500_nm": 70}, "structure": {"cell": {"a": 7.59}, "sites": [["Rh", "4a", 0, 0, 0], ["Rh", "24d", 0, 0.25, 0.25], ["Zn", "4b", 0.5, 0.5, 0.5]], "relaxed_in": "r²SCAN", "starting_structure": "a calculated one from the Alexandria database"}, "ground_state": {"method": "r²SCAN", "program": "dft", "energy_above_hull_meV_per_atom": 15, "magnetic_order": "none"}, "notes_on_the_results": {"notes": ["The mean ε₁ first rises through zero at 8.79 eV, but with an ε₂ of 2.0 that is too damped to count as a plasmon. With such a loss a zero counts only if its width is under a fifth of its energy, and this one's width is 6.13 eV. The lowest zero that is sharp, or has little loss, is the plasmon at 21.40 eV.", "The mean ε₂ of the transitions between bands is already over 1 at 0.3 eV, the lowest energy that is looked at, so no onset is given. A clear window, in which it stays under 1 just above the plasmon, is looked for only where the plasmon lies under 5 eV.", "The absorption of a small sphere of it in water has no strong, clear peak between 0.5 and 5 eV, but rises to 103 μm² per μm³ by 5 eV. The sphere's plasmon needs ε₁ near −3.5 and a small ε₂."]}, "run_times": {"this_property": ["r²SCAN single point with independent-particle optics (8 atoms, 8×8×8 k-mesh, 139 bands, k·p interpolation between the k-points): 51 s on 4 vCPUs (AMD EPYC)."]}}